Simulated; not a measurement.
{"formula": "In(SeH)Se", "space_group": "Pc", "property": "band gap", "method": {"name": "HSE06, without phonons or spin–orbit coupling, but for the values that name the coupling", "program": "dft", "known_error": "In our tests on 150 semiconductors to which it gave 1 to 4 eV, HSE06 missed the measured gap by 0.3 eV on average, and was up to about 1 eV too narrow in ionic ones."}, "values": {"band_gap_eV": 1.5, "gap_type": "direct", "valence_top_at": "Γ", "conduction_bottom_at": "Γ", "least_direct_gap_eV": 1.5, "band_gap_with_spin_orbit_eV": 1.49}, "structure": {"cell": {"a": 6.872, "b": 4.063, "c": 6.962, "beta": 90.98}, "sites": [["In", "2a", 0, 0.2402, 0], ["H", "2a", 0.3683, 0.437, 0.1829], ["Se", "2a", 0.3665, 0.2017, 0.0201], ["Se", "2a", 0.8222, 0.2582, 0.3319]], "relaxed_in": "r²SCAN+rVV10", "starting_structure": "a calculated one from the Open Quantum Materials Database"}, "ground_state": {"method": "r²SCAN+rVV10", "program": "dft", "energy_above_hull_meV_per_atom": 4, "band_gap_eV": 0.98, "magnetic_order": "none"}, "notes_on_the_results": {"notes": ["The gap with spin–orbit coupling is HSE06's, less the 0.01 eV that the coupling takes from the gap in r²SCAN on this structure."]}, "run_times": {"this_property": ["HSE06 single point with band energies (8 atoms, 105 k-points, bands at 2 k-points): 19 s on 16 vCPUs (AMD EPYC).", "r²SCAN single point, 2 runs (8 atoms): 13 s (48 k-points) and 31 s (192 k-points) on 4 vCPUs (Intel Xeon).", "r²SCAN single point with band energies, 2 runs (8 atoms, 48 k-points): 23 s (bands at 21 k-points) and 34 s (bands at 104 k-points) on 4 vCPUs (Intel Xeon).", "r²SCAN+SOC single point with band energies (8 atoms, 48 k-points, with a search for the band edges over many further k-points): 43 s on 16 vCPUs (Intel Xeon).", "Together these used 23 vCPU-minutes.", "Of these, the runs added for a study of the band edges with spin–orbit coupling (methods run: r²SCAN, r²SCAN+SOC) used 18 vCPU-minutes.", "A calculation may also rest on runs that weren't added for it."]}}